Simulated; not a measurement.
{"formula": "LiGaO2", "space_group": "Pna2_1", "property": "the electronic permittivity and Born charges in a chosen functional, on the same structure", "method": {"name": "the electrons' response, starting from the crystal as relaxed in r²SCAN", "program": "our DFT code", "settings": {"functional": "r2scan"}, "run_in": "r²SCAN", "as_run": ["Our DFT code calculated the response to a field by perturbation theory in r²SCAN, on the structure from r²SCAN."], "by_quantity": ["birefringence: r²SCAN, on the structure from r²SCAN, of the electrons alone, at long wavelengths; in size", "electronic permittivity: r²SCAN, on the structure from r²SCAN", "refractive index: r²SCAN, on the structure from r²SCAN, of the electrons alone, at long wavelengths"], "in_general": "Perturbation theory in the chosen functional, with no U, gives the electrons' response to a uniform field, with local fields and exchange and correlation. The structure and magnetic order stay the ground state's, so a difference between functionals is the electrons' alone. Against about 20 crystals' measurements, the mean permittivity in PBEsol was typically 10% high, in r²SCAN 4% high and in HSE06 2% off, more at narrow gaps. Our DFT code, or in a repeat VASP, gives the permittivity and the Born charges, and our own scripts impose the crystal's symmetry and the charges' sum rule, and take square roots for the indices."}, "notes": ["Our DFT code calculated the response to a field by perturbation theory in r²SCAN, on the structure from r²SCAN."], "structure": {"cell": {"a": 5.394, "b": 6.35, "c": 5.007}, "sites": [["Li", "4a", 0.0821, 0.1243, 0], ["Ga", "4a", 0.0828, 0.6261, -0.0042], ["O", "4a", 0.07, 0.6133, 0.6258], ["O", "4a", 0.0911, 0.1374, 0.6053]], "relaxed_in": "r²SCAN", "starting_structure": "a measured one from the Crystallography Open Database"}, "values": {"electronic_permittivity_in_r²SCAN": 3.11, "refractive_index_in_r²SCAN": 1.763, "birefringence_in_r²SCAN": 0.032}, "notes_on_the_results": {"notes": ["Electronic permittivity ε∞, with the ions held: 3.15 along a, 3.04 along b and 3.14 along c, with a mean of 3.11. Well below the gap and above the vibrations, the mean gives a refractive index of 1.763, and the birefringence is 0.032.", "Born charges in e, as means over directions: Li +1.02, Ga +2.67, O1 −1.84 (principal values −2.42, −1.68 and −1.44), O2 −1.85 (principal values −2.40, −1.68 and −1.46)."]}, "run_times": {"this_calculation": ["Our DFT code, r²SCAN single point (16 atoms, 54 k-points): 11 s on 4 vCPUs (AMD EPYC).", "Our DFT code, r²SCAN DFPT permittivity and Born charges with their ground state (16 atoms, 54 k-points, 96-point k-mesh for the field's response in a reduced basis): 65 s on 16 vCPUs (AMD EPYC).", "Together these used 18 vCPU-minutes."]}}